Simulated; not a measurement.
{"material": "amorphous Si₀.₉Y₀.₁O₁.₉₅ on monolayer WS₂", "family": "amorphous insulators on monolayer channels", "design": {"channel": "WS2", "host": "Si", "guest": "Y", "share": 0.1, "nitrogen": 0}, "what": "one periodic stack of amorphous Si₀.₉Y₀.₁O₁.₉₅ and monolayer WS₂, with two interfaces", "formula": "W12Y4H8O86S24Si38", "method": "A stack is periodic, with one perfect trigonal prismatic sheet of 12 formula units between the two faces of a film of the insulator. The film was melted and quenched alone by the learned potential PET-MAD, with every mass set to 25 u, and four hydrogens on each face, which extra anions balance (two H₂O in an oxide). Restraints kept it within 21 Å, the anions apart, and each hydrogen on an anion near its face. That potential, with D3's dispersion, laid the sheet on the film and set the stack's height. Then r²SCAN+rVV10 relaxed its atoms for up to about eight steps at Γ, and r²SCAN at one other k-point lined up the sheet and the film's middle by the potentials at their atoms. The insulator's edges are medians over 6 cells of the glass alone, which PET-MAD quenched and r²SCAN relaxed. They are from PBE0 with 1/ε∞ of exact exchange, in one snapshot of PET-MAD's zero-point and 300 K vibrations. The sheet is cut from the 2H crystal, as r²SCAN+rVV10 relaxes that. Its edges are the free sheet's in HSE06, each moved as spin–orbit coupling moves r²SCAN's. The code is our DFT code, but for the crystal, the spin–orbit shifts and the glass's ε∞, which are VASP's.", "check_against_measurements": {"summary": "This method failed its check, against 20 barriers for holes by photoemission on MoS₂ and WS₂ of one or more layers. A change of insulator was 1.31 eV off (root mean square), where 0.5 was allowed and predicting no change gives 1.28. The values were 1.0 eV off, and the worst, one each of TiO₂ and ZnO, 2.5 eV. Three changes of channel on silica were 0.95 eV off, against 0.57. Six conduction edges by internal photoemission were from 0.4 eV too low to 1.4 eV too high. These figures are from before hydrogen was tethered to the anions in the melt. The channel's gap, which the barrier for electrons subtracts, is unchecked, as are the density, the permittivity and the bonds.", "properties": {}}, "caveats": ["The barriers rest on the dipoles of the film's faces, which the potential and the assumed amount of hydrogen set, and the standard errors leave that out. The potential feels no long-range field, and nothing keeps a film unpolarised. So a stack's barriers are for the film's middle, between faces whose own can differ by 2 eV. An insulator that is grown on a sheet may meet it quite differently, and its screening of the sheet's gap isn't included.", "A stack has a gap if r²SCAN gives it over 0.3 eV at its one k-point. The others are averaged in, and the mean is unsound if they are the majority.", "By our own rule, a cell is partly crystallised if its cations' strongest Bragg peak is over half a perfect crystal's. Glassy ones have 0.15 to 0.4 of it, and some lie between.", "The hybrid's gaps of these glasses can miss those of real films by about 2 eV either way. Silica's is 9.9 eV against a measured 8.9 (Afanas'ev and Stesmans, 2000).", "The quick quench leaves defects in some films, such as molecules of water, or silicon with under four anions."], "against_photoemission": "This very pair wasn't compared. In the check's SiO₂ on monolayer WS₂, the barrier for holes is 0.97 eV above one group's measured value. In the check's SiO₂ on multilayer WS₂, the insulator's conduction edge over the channel's valence edge is 0.59 eV above one group's measured value, and the barrier for holes is 0.85 eV above one group's measured value. This design may miss by another amount.", "this_stack": {"electron_barrier_ev": 2.624, "hole_barrier_ev": 4.141, "r2scan_gap_at_one_k_point_ev": 2.435}, "mean_of_all_stacks": {"electron_barrier_ev": 2.53, "hole_barrier_ev": 4.235, "percent_with_a_gap": 100.0}, "partly_crystallised": false, "strongest_bragg_peak_of_the_cations": 0.175, "closest_pair_across_without_hydrogen": {"atoms": "S–Si", "angstrom": 2.45}, "hydrogens_on_no_anion": 0, "oxygens_with_two_or_more_hydrogens": 1, "silicons_with_under_four_anions": 1, "quench_ps": 13.8, "structure_from_learned_potential": {"lattice_angstrom": [[10.97, 0.0, 0.0], [-5.485, 9.5, 0.0], [0.0, 0.0, 27.449]], "sites_fractional": [["W", 0.1701, 0.6506, 0.0496], ["S", 0.8371, 0.3174, 0.9932], ["S", 0.838, 0.3196, 0.1069], ["W", 0.3374, 0.9842, 0.0502], ["S", 0.0043, 0.6519, 0.9924], ["S", 0.004, 0.6523, 0.1063], ["W", 0.1698, 0.1499, 0.0494], ["S", 0.8372, 0.8191, 0.9931], ["S", 0.8374, 0.8186, 0.106], ["W", 0.3373, 0.4848, 0.0497], ["S", 0.0037, 0.1515, 0.9928], ["S", 0.0047, 0.1521, 0.1066], ["W", 0.5036, 0.818, 0.0505], ["S", 0.1706, 0.4839, 0.9927], ["S", 0.1713, 0.4848, 0.1066], ["W", 0.5056, 0.318, 0.0492], ["S", 0.1725, 0.9848, 0.9929], ["S", 0.1702, 0.9848, 0.1067], ["W", 0.6695, 0.6506, 0.0495], ["S", 0.3373, 0.3168, 0.993], ["S", 0.3387, 0.3171, 0.105], ["W", 0.8367, 0.9862, 0.0498], ["S", 0.5039, 0.6525, 0.9932], ["S", 0.5037, 0.6504, 0.1068], ["W", 0.6702, 0.1516, 0.0506], ["S", 0.3378, 0.8182, 0.9931], ["S", 0.3358, 0.8164, 0.1067], ["W", 0.8373, 0.4854, 0.0495], ["S", 0.5038, 0.1499, 0.993], ["S", 0.5031, 0.152, 0.1069], ["W", 0.0054, 0.8185, 0.0492], ["S", 0.6709, 0.4853, 0.9923], ["S", 0.6703, 0.4852, 0.1063], ["W", 0.0042, 0.3185, 0.0499], ["S", 0.6688, 0.9854, 0.9939], ["S", 0.6706, 0.9849, 0.1073], ["Si", 0.7138, 0.3745, 0.8], ["O", 0.1954, 0.0579, 0.4711], ["O", 0.1351, 0.91, 0.7516], ["O", 0.298, 0.9673, 0.3852], ["O", 0.5972, 0.5743, 0.8065], ["Si", 0.9956, 0.7619, 0.7632], ["O", 0.8269, 0.1527, 0.6075], ["O", 0.7707, 0.3665, 0.3276], ["Si", 0.2501, 0.6464, 0.6929], ["O", 0.9717, 0.3311, 0.5134], ["Si", 0.6816, 0.1136, 0.8097], ["Si", 0.5912, 0.6973, 0.5177], ["Si", 0.8864, 0.5321, 0.5672], ["O", 0.9423, 0.8058, 0.4744], ["Si", 0.0353, 0.5649, 0.3896], ["Si", 0.7525, 0.6454, 0.8288], ["O", 0.1131, 0.2755, 0.8484], ["O", 0.2473, 0.3315, 0.2956], ["Si", 0.8689, 0.8719, 0.9042], ["O", 0.4449, 0.5587, 0.5301], ["O", 0.4885, 0.5312, 0.7171], ["Si", 0.8061, 0.7021, 0.505], ["O", 0.0284, 0.4439, 0.354], ["Si", 0.3406, 0.4219, 0.2516], ["O", 0.4667, 0.8382, 0.2884], ["O", 0.5644, 0.9578, 0.8239], ["O", 0.6515, 0.5436, 0.3467], ["O", 0.3698, 0.4773, 0.8942], ["O", 0.2128, 0.1605, 0.7818], ["Y", 0.0068, 0.2015, 0.5586], ["O", 0.1341, 0.6612, 0.6615], ["Si", 0.682, 0.0645, 0.3949], ["Si", 0.5321, 0.9377, 0.4789], ["O", 0.5668, 0.0925, 0.3682], ["Si", 0.4743, 0.5654, 0.7728], ["O", 0.8495, 0.3838, 0.7678], ["O", 0.0809, 0.8695, 0.6429], ["O", 0.6341, 0.0842, 0.2501], ["O", 0.2289, 0.1166, 0.5961], ["Si", 0.3195, 0.4738, 0.4888], ["Si", 0.7403, 0.2331, 0.6134], ["O", 0.2224, 0.5467, 0.4917], ["O", 0.4181, 0.8468, 0.4366], ["Si", 0.1893, 0.2871, 0.7955], ["O", 0.3929, 0.5027, 0.4359], ["O", 0.737, 0.7557, 0.5486], ["O", 0.6883, 0.9137, 0.675], ["O", 0.4222, 0.235, 0.3617], ["O", 0.8006, 0.5644, 0.5263], ["O", 0.367, 0.3676, 0.6381], ["O", 0.3175, 0.9301, 0.6026], ["O", 0.8318, 0.1956, 0.3792], ["O", 0.5158, 0.6541, 0.6353], ["Si", 0.4659, 0.692, 0.2905], ["O", 0.388, 0.9278, 0.21], ["O", 0.0546, 0.2872, 0.7655], ["O", 0.8409, 0.1783, 0.8307], ["O", 0.792, 0.3678, 0.5799], ["O", 0.7895, 0.5835, 0.2766], ["O", 0.2477, 0.1366, 0.6911], ["O", 0.7667, 0.5053, 0.8351], ["Si", 0.8833, 0.3079, 0.3356], ["O", 0.1969, 0.6141, 0.7487], ["O", 0.5095, 0.751, 0.879], ["Si", 0.4686, 0.9718, 0.2624], ["O", 0.292, 0.7342, 0.8328], ["O", 0.1929, 0.6948, 0.3849], ["O", 0.2749, 0.3476, 0.1994], ["O", 0.6211, 0.3329, 0.7476], ["Si", 0.4242, 0.0938, 0.3534], ["O", 0.2265, 0.3068, 0.5049], ["O", 0.902, 0.6134, 0.6177], ["Y", 0.3131, 0.3495, 0.3687], ["O", 0.3986, 0.0404, 0.2963], ["O", 0.3658, 0.5834, 0.2487], ["O", 0.5754, 0.8224, 0.4949], ["Si", 0.4094, 0.514, 0.6652], ["O", 0.2608, 0.5114, 0.6743], ["Y", 0.5729, 0.7016, 0.401], ["O", 0.6292, 0.7195, 0.2817], ["Si", 0.0547, 0.4901, 0.497], ["O", 0.0599, 0.4734, 0.8315], ["O", 0.6667, 0.6573, 0.4698], ["O", 0.183, 0.8177, 0.4656], ["O", 0.9845, 0.0772, 0.4981], ["O", 0.3272, 0.4382, 0.7922], ["O", 0.6949, 0.1255, 0.7485], ["O", 0.6375, 0.2266, 0.8297], ["O", 0.4059, 0.7823, 0.6853], ["O", 0.5736, 0.1337, 0.6066], ["O", 0.7746, 0.9463, 0.9014], ["O", 0.9837, 0.0192, 0.7242], ["Si", 0.1085, 0.8975, 0.4893], ["O", 0.4246, 0.6116, 0.3426], ["Si", 0.1397, 0.054, 0.7356], ["Si", 0.0145, 0.706, 0.6589], ["O", 0.0817, 0.2075, 0.6389], ["O", 0.4721, 0.9848, 0.524], ["Si", 0.2302, 0.2105, 0.6427], ["O", 0.1402, 0.2214, 0.4146], ["O", 0.5224, 0.8708, 0.5985], ["O", 0.9221, 0.6101, 0.3684], ["O", 0.4808, 0.7147, 0.7808], ["O", 0.9093, 0.2502, 0.2851], ["O", 0.7735, 0.2857, 0.6718], ["O", 0.8635, 0.7597, 0.7908], ["Y", 0.8792, 0.1035, 0.6864], ["O", 0.7717, 0.7134, 0.882], ["Si", 0.5415, 0.8103, 0.6507], ["Si", 0.1842, 0.9515, 0.5974], ["Si", 0.1284, 0.1629, 0.468], ["O", 0.1013, 0.8813, 0.5479], ["O", 0.9384, 0.6792, 0.7115], ["Si", 0.7908, 0.5222, 0.3322], ["Si", 0.1498, 0.6244, 0.8036], ["O", 0.9964, 0.5163, 0.4455], ["O", 0.0363, 0.5785, 0.5421], ["Si", 0.6383, 0.577, 0.286], ["Si", 0.9975, 0.3074, 0.8198], ["Si", 0.4724, 0.9799, 0.5829], ["O", 0.5062, 0.4516, 0.2578], ["Si", 0.4591, 0.7889, 0.8286], ["O", 0.0443, 0.6846, 0.8016], ["O", 0.6687, 0.915, 0.3836], ["Si", 0.7293, 0.2815, 0.727], ["O", 0.6606, 0.0729, 0.4541], ["Si", 0.2734, 0.8358, 0.4171], ["O", 0.0292, 0.9497, 0.9048], ["H", 0.1866, 0.2617, 0.2029], ["H", 0.8291, 0.1653, 0.2727], ["H", 0.287, 0.8754, 0.2098], ["H", 0.6531, 0.1785, 0.244], ["H", 0.4585, 0.6505, 0.8888], ["H", 0.2743, 0.416, 0.8825], ["H", 0.3796, 0.4282, 0.9217], ["H", 0.674, 0.8784, 0.8964]]}, "structure_after_r2scan": {"lattice_angstrom": [[10.97, 0.0, 0.0], [-5.485, 9.5, 0.0], [0.0, 0.0, 27.449]], "sites_fractional": [["W", 0.196, 0.6523, 0.0482], ["S", 0.8623, 0.3184, 0.9917], ["S", 0.8637, 0.3208, 0.1061], ["W", 0.363, 0.9856, 0.0491], ["S", 0.0298, 0.6522, 0.9906], ["S", 0.0301, 0.6535, 0.1054], ["W", 0.1955, 0.151, 0.0483], ["S", 0.8625, 0.8207, 0.9916], ["S", 0.8634, 0.8194, 0.1047], ["W", 0.3625, 0.4855, 0.0487], ["S", 0.0295, 0.1532, 0.9912], ["S", 0.0298, 0.1525, 0.1059], ["W", 0.5291, 0.8188, 0.0494], ["S", 0.1956, 0.4851, 0.9915], ["S", 0.1964, 0.4866, 0.1057], ["W", 0.5308, 0.3188, 0.0484], ["S", 0.1988, 0.9864, 0.9911], ["S", 0.1954, 0.9849, 0.1058], ["W", 0.6948, 0.6512, 0.0484], ["S", 0.3632, 0.3179, 0.9917], ["S", 0.3641, 0.3182, 0.1048], ["W", 0.8623, 0.9877, 0.0486], ["S", 0.529, 0.653, 0.9918], ["S", 0.5292, 0.651, 0.1062], ["W", 0.6958, 0.1528, 0.0496], ["S", 0.3638, 0.8196, 0.9915], ["S", 0.3616, 0.8176, 0.1058], ["W", 0.8632, 0.4866, 0.0484], ["S", 0.5299, 0.1515, 0.9917], ["S", 0.5289, 0.1527, 0.1064], ["W", 0.0315, 0.8199, 0.0477], ["S", 0.6963, 0.4855, 0.991], ["S", 0.6964, 0.486, 0.1057], ["W", 0.0297, 0.3192, 0.0488], ["S", 0.6936, 0.9869, 0.9927], ["S", 0.6962, 0.9859, 0.1067], ["Si", 0.7176, 0.3734, 0.8043], ["O", 0.1835, 0.0638, 0.4737], ["O", 0.1438, 0.9094, 0.7543], ["O", 0.2725, 0.9683, 0.3851], ["O", 0.6038, 0.5748, 0.8107], ["Si", 0.0042, 0.7612, 0.7662], ["O", 0.8371, 0.1741, 0.6147], ["O", 0.7389, 0.3701, 0.3325], ["Si", 0.2573, 0.6457, 0.6941], ["O", 0.9602, 0.3325, 0.5142], ["Si", 0.6853, 0.1121, 0.8101], ["Si", 0.577, 0.6996, 0.514], ["Si", 0.8793, 0.5349, 0.5701], ["O", 0.9293, 0.8132, 0.4778], ["Si", 0.008, 0.5667, 0.3914], ["Si", 0.7607, 0.6452, 0.8319], ["O", 0.1178, 0.2752, 0.8492], ["O", 0.2142, 0.3239, 0.2953], ["Si", 0.8906, 0.8756, 0.9043], ["O", 0.4275, 0.5691, 0.5286], ["O", 0.503, 0.5315, 0.7194], ["Si", 0.7926, 0.7052, 0.5073], ["O", 0.9965, 0.444, 0.3559], ["Si", 0.3122, 0.4164, 0.2523], ["O", 0.4282, 0.83, 0.2895], ["O", 0.5695, 0.9558, 0.8238], ["O", 0.627, 0.551, 0.3495], ["O", 0.3698, 0.4807, 0.8947], ["O", 0.2182, 0.1579, 0.7848], ["Y", 0.0054, 0.2135, 0.5618], ["O", 0.1368, 0.6492, 0.6612], ["Si", 0.659, 0.0542, 0.3849], ["Si", 0.529, 0.942, 0.4723], ["O", 0.5388, 0.0828, 0.3631], ["Si", 0.4837, 0.5642, 0.7751], ["O", 0.8485, 0.3851, 0.7684], ["O", 0.0985, 0.8675, 0.6456], ["O", 0.5891, 0.0639, 0.2442], ["O", 0.253, 0.1157, 0.6003], ["Si", 0.3047, 0.4782, 0.487], ["Si", 0.735, 0.2393, 0.6166], ["O", 0.2042, 0.5472, 0.4868], ["O", 0.3998, 0.8556, 0.4351], ["Si", 0.1964, 0.2862, 0.7971], ["O", 0.3802, 0.5008, 0.4351], ["O", 0.718, 0.7627, 0.5474], ["O", 0.6938, 0.9152, 0.6741], ["O", 0.4008, 0.2344, 0.3603], ["O", 0.7925, 0.5744, 0.5322], ["O", 0.3747, 0.3666, 0.6408], ["O", 0.3183, 0.9134, 0.5953], ["O", 0.8059, 0.178, 0.3635], ["O", 0.5222, 0.6516, 0.6371], ["Si", 0.4332, 0.6868, 0.2915], ["O", 0.3321, 0.9044, 0.2112], ["O", 0.0622, 0.2852, 0.7655], ["O", 0.8466, 0.1749, 0.8288], ["O", 0.7802, 0.3694, 0.5808], ["O", 0.7633, 0.5871, 0.2795], ["O", 0.2559, 0.138, 0.6946], ["O", 0.7731, 0.5044, 0.8392], ["Si", 0.8556, 0.3163, 0.331], ["O", 0.2045, 0.6223, 0.7498], ["O", 0.5251, 0.7544, 0.8799], ["Si", 0.426, 0.9586, 0.2607], ["O", 0.2996, 0.7281, 0.8355], ["O", 0.1665, 0.6953, 0.3868], ["O", 0.2594, 0.3459, 0.199], ["O", 0.6155, 0.3318, 0.7543], ["Si", 0.3974, 0.0903, 0.3512], ["O", 0.2162, 0.3136, 0.5061], ["O", 0.9039, 0.614, 0.6215], ["Y", 0.2879, 0.3458, 0.3677], ["O", 0.3631, 0.0347, 0.2946], ["O", 0.3355, 0.5766, 0.2495], ["O", 0.5671, 0.8182, 0.4829], ["Si", 0.4198, 0.5129, 0.6684], ["O", 0.2718, 0.51, 0.6793], ["Y", 0.561, 0.6937, 0.3984], ["O", 0.5986, 0.7188, 0.2821], ["Si", 0.0378, 0.4905, 0.4965], ["O", 0.0631, 0.4703, 0.8305], ["O", 0.6544, 0.6483, 0.4705], ["O", 0.1679, 0.8226, 0.4676], ["O", 0.9756, 0.0828, 0.5029], ["O", 0.3339, 0.4372, 0.7927], ["O", 0.6928, 0.1277, 0.7488], ["O", 0.6463, 0.2251, 0.8336], ["O", 0.4108, 0.7831, 0.6834], ["O", 0.5723, 0.1243, 0.6075], ["O", 0.8001, 0.9543, 0.9], ["O", 0.9906, 0.0157, 0.726], ["Si", 0.0958, 0.9035, 0.4924], ["O", 0.3966, 0.6052, 0.3436], ["Si", 0.147, 0.0525, 0.7384], ["Si", 0.0234, 0.7027, 0.6614], ["O", 0.0888, 0.199, 0.639], ["O", 0.4924, 0.9934, 0.5219], ["Si", 0.2401, 0.2073, 0.6447], ["O", 0.1211, 0.2234, 0.417], ["O", 0.5303, 0.8654, 0.596], ["O", 0.8967, 0.6158, 0.3712], ["O", 0.4872, 0.7128, 0.7817], ["O", 0.8878, 0.2937, 0.2755], ["O", 0.7526, 0.2977, 0.6731], ["O", 0.8687, 0.7561, 0.7922], ["Y", 0.8859, 0.1007, 0.6892], ["O", 0.785, 0.7152, 0.8847], ["Si", 0.5474, 0.8088, 0.6497], ["Si", 0.1927, 0.9479, 0.5982], ["Si", 0.1153, 0.1674, 0.4704], ["O", 0.093, 0.8876, 0.551], ["O", 0.9515, 0.6785, 0.7144], ["Si", 0.7647, 0.5277, 0.3351], ["Si", 0.1571, 0.6249, 0.8054], ["O", 0.9701, 0.5173, 0.4475], ["O", 0.0263, 0.5791, 0.543], ["Si", 0.611, 0.5789, 0.2875], ["Si", 0.0029, 0.3047, 0.8196], ["Si", 0.4794, 0.9745, 0.5804], ["O", 0.4778, 0.4481, 0.2625], ["Si", 0.4674, 0.7869, 0.8302], ["O", 0.0529, 0.6869, 0.8058], ["O", 0.6408, 0.9016, 0.3763], ["Si", 0.7218, 0.2839, 0.7294], ["O", 0.6545, 0.0727, 0.4447], ["Si", 0.2519, 0.839, 0.4175], ["O", 0.0507, 0.949, 0.9008], ["H", 0.192, 0.2469, 0.1995], ["H", 0.8401, 0.1959, 0.2654], ["H", 0.2316, 0.8526, 0.2149], ["H", 0.6084, 0.1507, 0.229], ["H", 0.4718, 0.6556, 0.8912], ["H", 0.272, 0.4215, 0.8852], ["H", 0.3851, 0.4262, 0.9191], ["H", 0.6992, 0.8884, 0.8957]]}, "definitions": "The barrier for holes is the channel's valence edge less the insulator's, and that for electrons is the insulator's conduction edge less the channel's. By our own rule, the glass's valence edge passes over one filled level for every 20 anions, which in oxides usually puts it 0.2 to 0.7 eV under the highest, and with nitrogen can put it further. Its conduction edge passes over up to as many empty levels that are spread over fewer than ten atoms.", "run_times": ["r²SCAN and HSE06 on the channel in our DFT code, 2 runs (3 to 12 atoms): 22 to 28 s each on 16 vCPUs (AMD EPYC, Intel Xeon).", "melt, quench and vibrations of the glass with PET-MAD, 6 runs (115 atoms): 2,351 to 2,452 s each on 4 vCPUs (AMD EPYC).", "r²SCAN relaxation of the glass in our DFT code, 6 runs (115 atoms): 103 to 440 s each on 16 vCPUs (AMD EPYC).", "levels of the glass in our DFT code, once with HSE06 and twice with dielectric-dependent PBE0, 6 runs (115 atoms): 226 to 365 s each on 16 vCPUs (AMD EPYC).", "melt and quench of the film with PET-MAD, 16 runs (136 atoms): 874 to 1,687 s each on 4 vCPUs (AMD EPYC, Intel Xeon).", "relaxation of the sheet on the film with PET-MAD and D3, 16 runs (172 atoms): 528 to 1,140 s each on 4 vCPUs (AMD EPYC).", "r²SCAN+rVV10 relaxation of the stack in our DFT code, 16 runs (172 atoms): 67 to 149 s each on 16 vCPUs (AMD EPYC, Intel Xeon)."]}